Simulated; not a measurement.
{"formula": "YbFeRhGe2", "space_group": "I-4m2", "property": "electric field gradients and quadrupole couplings", "method": {"name": "r²SCAN", "program": "dft", "known_error": "In our tests on 74 crystals, none a known magnet or with a U, 83 quadrupole couplings lay typically 10% from the measured ones, but small ones can be far off, and in four salts with nearly degenerate d orbitals Fe's Mössbauer splittings were mostly 1.6 to 3 times too large."}, "notes": ["The gradients are for atoms at rest. Vzz is the tensor's principal value of largest size. A coupling is the size of eQVzz/h, for the isotope's tabulated quadrupole moment Q (Stone, IAEA, INDC(NDS)-0833, 2021).", "Spin–orbit coupling is left out, which can move the gradients at and beside Yb. In our tests it moved some heavy elements' by next to nothing, and Bi's in Bi₂Se₃ by over half.", "The remaining notes are on the crystal's structure and ground state.", "r²SCAN binds trivalent Yb too weakly, by about 0.6 eV for each Yb atom beyond its usual error, and divalent YbCl₂ by 0.4, in our tests against measurement. It also puts Yb's filled 4f levels too high, which narrows the gap of a compound of divalent Yb or closes it. r²SCAN puts the magnetic metals Cr, Fe and Co too low in energy beside many of their compounds, so one that has been made can seem unstable, most of all where that element is among its competing phases.", "r²SCAN can give a metal moments that are too large, or that the real one lacks, and can choose the wrong order."], "caution": "Some of these results are doubtful; see the notes after them.", "values": {"sites": {"Yb": {"Vzz_1e21_V_per_m2": null}, "Fe": {"Vzz_1e21_V_per_m2": -2.49, "asymmetry": 0.0}, "Rh": {"Vzz_1e21_V_per_m2": 0.96, "asymmetry": 0.78}, "Ge": {"Vzz_1e21_V_per_m2": 5.7, "asymmetry": 0.8, "Vzz_axis": "along c (towards a neighbouring Ge)", "isotope": "73Ge", "quadrupole_coupling_size_MHz": 27.0, "highest_NQR_line_MHz": 4.26}}}, "structure": {"cell": {"a": 4.005, "c": 10.648}, "sites": [["Yb", "2a", 0, 0, 0], ["Fe", "2c", 0, 0.5, 0.25], ["Rh", "2d", 0, 0.5, 0.75], ["Ge", "4e", 0, 0, 0.3814]], "relaxed_in": "r²SCAN", "starting_structure": "a calculated one from the Open Quantum Materials Database"}, "ground_state": {"method": "r²SCAN", "program": "dft", "energy_above_hull_meV_per_atom": 30, "magnetic_order": "antiferromagnetic"}, "notes_on_the_results": {"notes": ["In 10²¹ V/m², Vzz comes out as −6.54 (asymmetry 0.30) at Yb. That isn't given as a value, since the f shell may be partly filled, and this calculation can't be relied on for which of its orbitals are filled.", "By Löwdin's projections, Ge's p orbital along the axis of Vzz holds 0.92 electrons, and the two across it 1.07 each on average. These counts move charge from anions to cations, so they compare only between sites with like neighbours, and to about 0.03 electron. In our tests an imbalance of under 0.2 electron followed the gradient poorly.", "At Fe and Rh, a coarser mesh of k-points may change the gradient by up to a quarter, or by 0.04 × 10²¹ V/m² where it is small.", "The gradients are those of the magnetic state, whose order, uneven filling of the orbitals or slight distortion can give a site a gradient or an asymmetry that the structure's symmetry forbids. Where it makes a site's atoms differ, the largest is given. Vzz runs from +4.42 to +5.70 at Ge. An NQR line leaves out the hyperfine field of that order, which would split it.", "The remaining notes are on the crystal's structure and ground state.", "In its magnetic order, a distortion strains the crystal by up to 0.9% and shifts atoms by up to 0.02 Å, which is averaged out in the structure that is given.", "Spin–orbit coupling takes the ground state's density of states at the Fermi level from 0.56 to 1.47 per eV per atom. So large a change may come from a sharp peak, and is then unreliable."]}, "run_times": {"this_property": ["r²SCAN single point with electric field gradients, 2 runs (10 atoms, spin-polarised): 5.4 min (1,152 k-points) and 11 min (2,304 k-points) on 16 vCPUs (Intel Xeon).", "r²SCAN single point (10 atoms, 576 k-points, spin-polarised): 3.4 min on 16 vCPUs (Intel Xeon).", "Together these used 5.4 vCPU-hours."]}}